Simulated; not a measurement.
{"formula": "BaZnO2", "space_group": "P3_121", "property": "thermal expansion", "method": {"name": "the quasi-harmonic approximation to first order (Grüneisen's relation), by finite displacements in r²SCAN", "program": "The DFT code for the forces and stresses, with our own scripts for the phonons and their sums", "known_error": "In our test of r²SCAN on 31 insulators without moments, mostly simple and all bonded in three dimensions, the mean coefficient near 300 K was typically 9% from the measured one, and nine in ten were within 20%, while the seven whose axes were compared, all uniaxial, were typically 1 × 10⁻⁶/K off along an axis and 4 at worst, which a crystal that expands more may exceed."}, "notes": ["The phonons are frozen waves at 2 special wavevectors, in supercells of up to 48 atoms, with the crystal pulled and pushed by up to 0.8%.", "The modes and the stiffness are kept as at 0 K, so above 300 K a real crystal's coefficient usually rises further than these do.", "The full quasi-harmonic approximation, which lets the crystal soften as it swells and here, as a simplification, takes each frequency as a straight line in the strain, tends to overshoot in insulators.", "The listed modes are at the volume of 0 K, and their Grüneisen parameters are for pressure from all sides. A single mode's is less sure than a group's, above all at a low frequency.", "Left out are defects, melting and other changes of phase, and any anharmonicity beyond the modes' shift with strain.", "A mean coefficient is over the directions, and at one temperature unless a range is named. The bulk moduli are Reuss's bound. Those at 0 and 300 K are the static lattice's at those temperatures' volumes, so they have only the softening that comes from swelling. The modes are grouped by frequency, and their Grüneisen parameters are weighted by heat capacity. Those, the thermal pressures and any compliances are at the volume of 0 K with zero-point motion, and the mean coefficient is the thermal pressure over three times the modulus there.", "Wavevectors q are in the reciprocal axes of the conventional cell.", "The remaining notes are on the crystal's structure and ground state.", "The gap in r²SCAN is typically 20 to 30% too narrow, by our tests."], "caution": "Some of these results are doubtful; see the notes after them.", "structure": {"cell": {"a": 5.88, "c": 6.729}, "sites": [["Ba", "3a", 0.3458, 0, "1/3"], ["Zn", "3b", 0.4162, 0, "5/6"], ["O", "6c", 0.1269, 0.7035, 0.9592]], "relaxed_in": "r²SCAN", "starting_structure": "a measured one from the Crystallography Open Database"}, "values": {"mean_linear_expansion_at_300_K_1e-6_per_K": 9.8, "expansion_by_axis_at_300_K_1e-6_per_K": {"a": 7.6, "b": 7.6, "c": 14.1}, "thermal_pressure_by_axis_at_300_K_MPa_per_K": {"a": 2.5, "b": 2.5, "c": 2.9}, "compliances_at_0_K_per_TPa": {"S11 + S12": 7.14, "S13": -3.64, "S33": 11.3}, "mean_linear_expansion_by_temperature_1e-6_per_K": {"100 K": 5.2, "200 K": 8.4, "300 K": 9.8, "400 K": 10.4, "500 K": 10.8, "700 K": 11.1, "1000 K": 11.3, "1300 K": null}, "mean_linear_expansion_from_300_to_1000_K_1e-6_per_K": 10.9, "fully_quasi_harmonic_expansion_at_300_K_1e-6_per_K": 10.2, "mean_gruneisen_parameter_at_300_K": 1.25, "mean_frequency_by_third_of_the_modes_cm-1": {"lowest": 91, "middle": 205, "highest": 434}, "gruneisen_parameter_by_third_of_the_modes": {"lowest": 0.9, "middle": 1.5, "highest": 1.4}, "part_of_mean_expansion_by_third_of_the_modes_1e-6_per_K": {"lowest": 2.7, "middle": 4.1, "highest": 2.9}, "thermal_pressure_at_300_K_MPa_per_K": 2.7, "zero_point_swelling_percent_of_volume": 0.66, "volume_at_300_K_Å3_per_atom": 16.99, "density_at_300_K_g_per_cm3": 5.73, "static_bulk_modulus_GPa": 93, "bulk_modulus_at_0_K_GPa": 91, "bulk_modulus_at_300_K_GPa": 89, "heat_capacity_at_constant_pressure_at_300_K_J_per_K_mol_atoms": 21.9, "specific_heat_at_300_K_J_per_g_K": 0.373, "calculated_wavevectors": [{"at": "q = (0, 0, 1/4)", "percent_of_zone": 25.0, "modes_as_cm-1_and_gruneisen_parameter": [[32, 0.2], [33, 0.5], [56, 1.5], [78, 1.4], [82, 1.8], [90, 1.6], [99, 1.2], [101, 1.3], [103, 1.2], [131, 1.5], [140, 0.9], [142, 1.8], [143, 0.9], [163, 1.1], [164, 2.7], [181, 1.79], [194, 1.34], [201, 1.84], [216, 1.31], [219, 1.38], [222, 1.67], [247, 0.91], [254, 1.23], [261, 0.91], [266, 1.6], [269, 1.47], [273, 1.46], [287, 1.04], [352, 0.89], [378, 0.93], [498, 1.92], [502, 1.86], [508, 1.87], [591, 1.45], [614, 1.36], [627, 1.27]]}, {"at": "q = (1/2, 0, 1/4)", "percent_of_zone": 75.0, "modes_as_cm-1_and_gruneisen_parameter": [[51, -0.5], [58, -0.7], [66, 0.6], [72, 1.1], [81, 1.8], [85, 0.9], [88, 1.1], [89, 1.1], [104, 1.0], [122, 1.0], [131, 1.1], [140, 1.5], [156, 1.0], [160, 1.6], [161, 2.2], [182, 1.53], [190, 2.13], [208, 1.76], [215, 1.27], [222, 1.26], [224, 1.5], [234, 1.21], [251, 1.37], [254, 1.34], [267, 1.38], [275, 1.13], [282, 1.52], [314, 1.24], [345, 1.05], [370, 0.89], [501, 1.89], [521, 1.85], [534, 1.78], [586, 1.44], [603, 1.34], [625, 1.29]]}]}, "measured": ["Measured: volume 16.84 Å³/atom (diffraction).", "Measured: volume 17.00 Å³/atom (diffraction)."], "ground_state": {"method": "r²SCAN", "program": "dft", "energy_above_hull_meV_per_atom": 0, "magnetic_order": "none"}, "notes_on_the_results": {"notes": ["As a check, a set that samples the zone more coarsely (2 special wavevectors, in supercells of up to 24 atoms) gives a mean coefficient of 9.8 × 10⁻⁶/K and a mean Grüneisen parameter of 1.26. Along an axis the two sets' coefficients differ by up to 0.7 × 10⁻⁶/K. Both sets were chosen by the learned potentials PET-OMAD and PET-OMat, which give 17.2 and 14.8 × 10⁻⁶/K for the mean coefficient, on structures that the potentials relaxed and DFT didn't.", "By 1300 K its length along an axis has changed by over 1.7%, beyond which this first-order theory isn't trusted. At face value, and if the crystal stays solid, its mean coefficient is 11.4 × 10⁻⁶/K at 1300 K, which isn't counted as a result.", "In the coarser set of wavevectors, the Grüneisen parameters of the groups of modes differ by up to 0.03, and their mean frequencies by up to 2%.", "Modes with a negative Grüneisen parameter cancel 2% of what the rest adds to the mean coefficient. In the coarser set that share is 2%.", "In DFT the crystal has no imaginary mode at the wavevectors that were calculated for these numbers, near the volume that zero-point motion gives it. It is stable throughout the zone in the learned potentials PET-OMAD and PET-OMat, on structures that the potentials relaxed and DFT didn't. But in the learned potential PET-MAD, which relaxes the structure in place of DFT, the crystal has an imaginary mode of 25i cm⁻¹ at rest or under a slight strain. None of the distortions that DFT tried, frozen in with nothing relaxed, lowers its energy noticeably. If it has a very soft mode after all, so few wavevectors miss what that adds.", "A separate calculation of its harmonic spectrum, by frozen waves, found no imaginary mode at its own wavevectors."]}, "run_times": {"this_property": ["The learned potential PET-OMAD, relaxation, and quasi-harmonic phonons in supercells (12-atom unit cell): 52 s on 4 vCPUs (Intel Xeon).", "The learned potential PET-MAD, relaxation, and quasi-harmonic phonons in supercells (12-atom unit cell): 97 s on 4 vCPUs (AMD EPYC).", "The learned potential PET-OMat, relaxation, and quasi-harmonic phonons in supercells (12-atom unit cell): 71 s on 4 vCPUs (AMD EPYC).", "The learned potential PET-MAD, search for soft phonons and shears in small supercells, with nothing relaxed (12-atom unit cell, 4 irreducible q-points): 33 s on 4 vCPUs (AMD EPYC).", "The learned potential PET-OMat, search for soft phonons and shears in small supercells, with nothing relaxed (12-atom unit cell, 4 irreducible q-points): 26 s on 4 vCPUs (AMD EPYC).", "r²SCAN single point, 24 runs: from 12 s (12 atoms, 135 k-points) to 74 s (24 atoms, 96 k-points) on 4 vCPUs, summing to 8.6 min.", "r²SCAN single point, 199 runs: from 9 s (24 atoms, 40 k-points) to 70 s (48 atoms, 25 k-points) on 16 vCPUs, summing to 72 min.", "Together these used 20 vCPU-hours."]}}